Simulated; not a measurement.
{"formula": "Rb2Li2PaS4", "space_group": "C2/m", "property": "electric field gradients and quadrupole couplings", "method": {"name": "r²SCAN+rVV10", "program": "dft", "known_error": "In our tests on 74 crystals, none a known magnet or with a U, 83 quadrupole couplings lay typically 10% from the measured ones, but small ones can be far off, and in four salts with nearly degenerate d orbitals Fe's Mössbauer splittings were mostly 1.6 to 3 times too large."}, "notes": ["The gradients are for atoms at rest. Vzz is the tensor's principal value of largest size. A coupling is the size of eQVzz/h, for the isotope's tabulated quadrupole moment Q (Stone, IAEA, INDC(NDS)-0833, 2021). A site's number counts its element's sites in the structure's order.", "Spin–orbit coupling is left out, which can move the gradients at and beside Pa. In our tests it moved some heavy elements' by next to nothing, and Bi's in Bi₂Se₃ by over half.", "The gradients are those of the magnetic state, whose order, uneven filling of the orbitals or slight distortion can give a site a gradient or an asymmetry that the structure's symmetry forbids. Where it makes a site's atoms differ, the largest is given. An NQR line leaves out the hyperfine field of that order, which would split it.", "The remaining notes are on the crystal's structure and ground state.", "Few compounds of Pa have been made, so a missing competing phase is likelier than usual.", "A partly filled 5f shell has several states in r²SCAN, and a calculation can end in one that is up to 0.1 eV per atom above the lowest, with another gap and another ranking of the magnetic orders.", "r²SCAN puts the filled 5f levels of protactinium too high and the empty ones too low, so the real gap may be much wider than r²SCAN's.", "With spin–orbit coupling a gap in r²SCAN+rVV10 is usually too narrow, so it needn't be nearer the real one than the gap without.", "r²SCAN+rVV10 can choose the wrong magnetic order, or give one to a crystal that really has none."], "caution": "Some of these results are doubtful; see the notes after them.", "values": {"sites": {"Rb": {"Vzz_1e21_V_per_m2": -2.4, "asymmetry": 0.08, "isotope": "87Rb", "quadrupole_coupling_size_MHz": 7.75, "highest_NQR_line_MHz": 3.88}, "Li": {"Vzz_1e21_V_per_m2": -0.048, "asymmetry": 0.88, "Vzz_axis": "along b", "isotope": "7Li", "quadrupole_coupling_size_MHz": 0.047, "highest_NQR_line_MHz": 0.026}, "Pa": {"Vzz_1e21_V_per_m2": null}, "S1": {"Vzz_1e21_V_per_m2": 1.22, "asymmetry": 0.36, "isotope": "33S", "quadrupole_coupling_size_MHz": 2.05, "highest_NQR_line_MHz": 1.05}, "S2": {"Vzz_1e21_V_per_m2": -0.47, "asymmetry": 0.27, "isotope": "33S", "quadrupole_coupling_size_MHz": 0.787, "highest_NQR_line_MHz": 0.398}}}, "structure": {"cell": {"a": 14.936, "b": 4.134, "c": 7.629, "beta": 109.72}, "sites": [["Rb", "4i", 0.139, 0, 0.5636], ["Li", "4i", 0.3176, 0, 0.0123], ["Pa", "2a", 0, 0, 0], ["S", "4i", 0.1937, 0, 0.1592], ["S", "4i", 0.4819, 0, 0.2278]], "relaxed_in": "r²SCAN+rVV10", "starting_structure": "a calculated one from the Alexandria database"}, "ground_state": {"method": "r²SCAN+rVV10", "program": "dft", "energy_above_hull_meV_per_atom": 0, "magnetic_order": "antiferromagnetic"}, "notes_on_the_results": {"notes": ["In 10²¹ V/m², Vzz comes out as +18.8 (asymmetry 0.21) at Pa. That isn't given as a value, since the f shell may be partly filled, and this calculation can't be relied on for which of its orbitals are filled.", "Where the asymmetry is near 1, Vzz's sign and axis say little.", "The remaining notes are on the crystal's structure and ground state.", "The ground state's moments on protactinium are the spins alone, without the orbital moments that spin–orbit coupling brings. The real moments on protactinium, and their order, may be quite different, or they may vanish."]}, "run_times": {"this_property": ["r²SCAN+rVV10 single point with electric field gradients (18 atoms, 112 k-points, spin-polarised): 97 s on 16 vCPUs (Intel Xeon)."]}}